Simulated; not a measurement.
{"formula": "NaMn(CN)3", "space_group": "R-3", "property": "Bader charges", "method": {"name": "r²SCAN, with Bader's analysis of the density", "program": "our DFT code", "known_error": "In our tests on over 100 crystals, our DFT code's and VASP's mean charges of an element differed by 0.01 e in the median, and by about 0.3 e at most, in perchlorates, where our DFT code's match a calculation with all the electrons."}, "notes": ["Sites are numbered by element in the order of the structure's list, and are given only where an element's atoms differ by 0.05 e or more.", "A Bader charge is not an oxidation state: in a salt it's usually smaller, and in an alloy it also counts how the atoms share the space.", "Our own script averages the atoms' charges, and gives any maximum of the density on a bond between two like atoms of a non-metal or metalloid to those atoms.", "The remaining notes are on the crystal's structure and ground state.", "r²SCAN can choose the wrong magnetic order, or give one to a crystal that really has none."], "caution": "The crystal's structure or ground state is in some doubt; see the notes after the results.", "structure": {"cell": {"a": 6.435, "c": 19.469}, "sites": [["Na", "6c", 0, 0, 0.1861], ["Mn", "3a", 0, 0, 0], ["Mn", "3b", 0, 0, 0.5], ["C", "18f", 0.0284, 0.2488, 0.0608], ["N", "18f", 0.0051, 0.2863, 0.437]], "relaxed_in": "r²SCAN", "starting_structure": "a measured one from the Crystallography Open Database"}, "values": {"mean_charges_e": {"Na": 0.9, "Mn": 1.44, "C": 0.8, "N": -1.58}, "charges_of_unlike_sites_e": {"Mn1": 1.27, "Mn2": 1.62}, "mean_basin_volumes_Å3": {"Na": 9.3, "Mn": 8.9, "C": 11.3, "N": 20.1}}, "ground_state": {"method": "r²SCAN", "program": "our DFT code", "energy_above_hull_meV_per_atom": 196, "magnetic_order": "antiferromagnetic", "kind_of_order_is_decided_in_this_method": false}, "notes_on_the_results": {"notes": ["The basins leave out 3% of the cell, where the density is under 0.001 electrons per bohr³.", "The remaining notes are on the crystal's structure and ground state.", "The magnetic order is undecided, since the lowest states are too close to rank with confidence.", "In its magnetic order, a distortion strains the crystal by up to 0.9% and shifts atoms by up to 0.04 Å, which is averaged out in the structure that is given.", "Without a U, the gap in r²SCAN of a compound with moments on an open d shell can be several times too narrow."]}, "run_times": {"this_property": ["Our DFT code, r²SCAN single point with Bader charges (32 atoms, 128 k-points, spin-polarised): 83 s on 16 vCPUs (AMD EPYC)."]}}